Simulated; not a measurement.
{"formula": "Na2LiNpS4", "space_group": "P2/m", "property": "effective masses", "method": {"name": "r²SCAN without spin–orbit coupling or phonons, as the bare bands' conductivity masses, averaged over each edge's carriers at 300 K", "program": "The DFT code and BoltzTraP2 26.3.1"}, "notes": ["A carrier's mass is the harmonic mean over directions.", "The distance to the next band is the least at one k-point, among the states within 0.1 eV of the edge.", "The moments are held in their order, which a real crystal may have lost at 300 K. Another order, even of nearly the same energy, can halve or double a heavy mass.", "Values are capped at 50 mₑ. A heavier mass is only rough, and the interpolation's noise can make it far too light.", "In reality an actinide's 5f bands are much changed by spin–orbit coupling and by correlation, which are left out, so the figures for any edge that is made of them are only a rough guide.", "The remaining notes are on the crystal's structure and ground state.", "A partly filled 5f shell has several states in r²SCAN, and a calculation can end in one that is up to 0.1 eV per atom above the lowest, with another gap and another ranking of the magnetic orders.", "The ground state's moments on neptunium are the spins alone, without the orbital moments that spin–orbit coupling brings. The real moments on neptunium, and their order, may be quite different, or they may vanish.", "r²SCAN puts the filled 5f levels of neptunium too high and the empty ones too low, so the real gap may be much wider than r²SCAN's.", "r²SCAN can choose the wrong magnetic order, or give one to a crystal that really has none."], "caution": "Some of these results are doubtful; see the notes after them.", "structure": {"cell": {"a": 6.562, "b": 3.98, "c": 6.846, "beta": 107.88}, "sites": [["Na", "1a", 0, 0, 0], ["Na", "1e", 0.5, 0.5, 0], ["Li", "1f", 0, 0.5, 0.5], ["Np", "1g", 0.5, 0, 0.5], ["S", "2m", 0.2588, 0, 0.7202], ["S", "2n", 0.2599, 0.5, 0.2771]], "relaxed_in": "r²SCAN", "starting_structure": "a calculated one from the Alexandria database"}, "values": {"electron_mass_mₑ": 7.8, "electron_masses_by_direction_mₑ": {"along b": 3.4, "at 5° from [101]": 14, "at 8° from [10−1]": "over 50"}, "electron_density_of_states_mass_mₑ": 7.5, "effective_density_of_conduction_states_at_300_K_per_cm3": 5.1e+20, "distance_to_the_next_conduction_band_of_its_spin_eV": 0.01, "hole_mass_mₑ": 6.7, "hole_masses_by_direction_mₑ": {"along b": 2.3, "at 2° from [10−1]": "over 50", "along [101]": "over 50"}, "hole_density_of_states_mass_mₑ": 10, "effective_density_of_valence_states_at_300_K_per_cm3": 8.1e+20, "distance_to_the_next_valence_band_of_its_spin_eV": 0.34}, "ground_state": {"method": "r²SCAN", "program": "dft", "energy_above_hull_meV_per_atom": 71, "magnetic_order": "antiferromagnetic"}, "notes_on_the_results": {"notes": ["Electrons: 3.35 mₑ along b, 13.6 at 5° from [101] and 69 at 8° from [10−1], with a harmonic mean of 7.76. Their density-of-states mass, with all bands and valleys, is 7.49 mₑ. At the edge's own wavevector, the next band of its spin lies 0.23 eV higher. Among the states within 0.1 eV of the edge, that vertical distance falls to about 0.01 eV.", "Holes: 2.27 mₑ along b, 260 at 2° from [10−1] and 420 along [101], with a harmonic mean of 6.72. Their density-of-states mass, with all bands and valleys, is 10.2 mₑ. At the edge's own wavevector, the next band of its spin lies 0.38 eV lower. Among the states within 0.1 eV of the edge, that vertical distance falls to about 0.34 eV.", "HSE06 puts a band edge in another valley, so the masses may differ from these.", "The gap of these bands, 0.93 eV, is well under HSE06's, 1.76, so their edges may be other states than the real ones, or have other shapes.", "The magnetic cell is twice as large as the crystal's primitive cell. That folds the bands, so the next band can be the same one, brought from another wavevector."], "on_the_method": {"known_error": "We have no test on magnets or on bands as narrow as its electrons' and holes', whose masses depend strongly on the functional, and whose real carriers often hop as small polarons."}}, "run_times": {"this_property": ["r²SCAN single point with band energies, 6 runs (16 atoms, 120 k-points, spin-polarised): from 32 s (bands at 1 k-point) to 2.8 min (bands at 295 k-points) on 16 vCPUs (Intel Xeon), summing to 8.1 min.", "BoltzTraP2, band interpolation and Boltzmann transport (16 atoms, 16 bands, 581 irreducible k-points): 7 s on 4 vCPUs (AMD EPYC).", "Together these used 2.2 vCPU-hours."]}}